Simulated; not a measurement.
{"formula": "ScZrGe", "space_group": "P-62m", "property": "relaxed structure and formation energy", "method": {"name": "r²SCAN", "program": "dft", "known_error": "On alloys and other crystals with few anions or none in our tests, it missed measured formation enthalpies by 0.05 eV per atom and volumes by 1.5% on average. Its competing phases and elements may have used any of our builds. Put on one zero, their energies agreed within 0.13 meV per atom in nine of ten, but about one magnetic run in fifty ended in another state."}, "notes": ["A learned potential took the relaxation's first steps, and DFT finished it. No distortion of lower symmetry was looked for, except any that an order of spins or orbitals brings, so the crystal may be unstable against one.", "The hull is built from a list of measured and predicted phases of these elements, in the same method. Most of those were relaxed by a learned potential and then loosely by DFT, which in a few left the potential's cell as it was.", "In our tests the cohesive energies of 22 transition metals missed by 0.4 eV per atom on average, and a compound carries its elements' errors in proportion.", "The states at the Fermi level are averaged over about 0.1 eV.", "A label such as Ge1 counts that element's sites, in the structure's order.", "The formation energy is relative to hcp Sc (ferromagnetic in r²SCAN, unlike the real metal; the moments lower that metal by about 40 meV per Sc atom), ω-Zr (lower in r²SCAN than its usual form) and diamond Ge.", "Our list of phases has no other structure of this formula, so none was compared.", "r²SCAN can give a metal moments that are too large, or that the real one lacks, and can choose the wrong order."], "structure": {"cell": {"a": 7.398, "c": 3.829}, "sites": [["Sc", "3f", 0.2591, 0, 0], ["Zr", "3g", 0.5945, 0, 0.5], ["Ge", "1b", 0, 0, 0.5], ["Ge", "2c", "1/3", "2/3", 0]], "relaxed_in": "r²SCAN", "before_relaxation": {"source": "a calculated one from the Alexandria database", "space_group": "P-62m", "cell": {"a": 7.449, "c": 3.789}, "sites": [["Sc", "3f", 0.2607, 0, 0], ["Zr", "3g", 0.5965, 0, 0.5], ["Ge", "1b", 0, 0, 0.5], ["Ge", "2c", "1/3", "2/3", 0]]}}, "values": {"formation_energy_eV_per_atom": -0.762, "energy_above_hull_meV_per_atom": 51, "cohesive_energy_eV_per_atom": 5.29, "band_gap_eV": 0.0, "states_at_fermi_level_per_eV_per_atom": 0.71, "unenhanced_sommerfeld_coefficient_mJ_per_K2_per_mol_of_atoms": 1.68, "density_g_per_cm3": 5.73, "volume_Å3_per_atom": 20.17, "magnetic_order": "antiferromagnetic", "kind_of_order_is_decided_in_this_method": true, "net_moment_μB_per_formula_unit": 0.0, "dimensions_of_bonding": 3, "is_polar": false, "nearest_neighbours_Å": {"Sc–Ge": 2.71, "Zr–Ge": 2.95}, "neighbours": {"Sc": "4 Ge (2 at 2.71 and 2 at 2.78 Å), 6 Zr (2 at 3.13 and 4 at 3.25 Å) and 2 Sc at 3.32 Å", "Zr": "5 Ge (4 at 2.95 and 1 at 3.00 Å) and 6 Sc (2 at 3.13 and 4 at 3.25 Å)", "Ge1": "6 Sc at 2.71 Å and 3 Zr at 3.00 Å", "Ge2": "3 Sc at 2.78 Å and 6 Zr at 2.95 Å"}, "shortest_distances_of_other_pairs_Å": {"Zr–Zr": 3.83, "Ge–Ge": 3.83}, "lowest_mixture_of_other_formulas": [{"formula": "Sc5Ge3", "space_group": "P6_3/mcm", "share_of_atoms": 0.522, "formation_energy_eV_per_atom": -0.919, "structure_is_from": "the Materials Project"}, {"formula": "Zr2Ge", "space_group": "I4/mcm", "share_of_atoms": 0.413, "formation_energy_eV_per_atom": -0.806, "structure_is_by_analogy": true}, {"formula": "ScZr8", "space_group": "P6/mmm", "share_of_atoms": 0.065, "formation_energy_eV_per_atom": -0.02, "structure_is_by_analogy": true}], "energy_above_that_mixture_meV_per_atom": 51}, "run_times": {"relaxation_and_ground_state": ["The learned potential PET-MAD, first guess at the structure, which DFT may not use (9 atoms): 12 s on 4 vCPUs (AMD EPYC).", "r²SCAN single point, 8 runs: from 8 s (9 atoms, 270 k-points, light settings) to 86 s (9 atoms, 637 k-points, spin-polarised) on 4 vCPUs, summing to 4.4 min.", "r²SCAN single point, 5 runs (18 atoms, spin-polarised): from 10 s (135 k-points, light settings) to 65 s (7×7×7 k-mesh) on 16 vCPUs, summing to 2.6 min.", "r²SCAN relaxation, 4 runs (spin-polarised): from 20 s (9 atoms, 637 k-points, 3 steps) to 1.8 min (18 atoms, 5×5×5 k-mesh, 5 steps) on 16 vCPUs, summing to 3.0 min.", "r²SCAN single point with band energies (18 atoms, 7×7×7 k-mesh, bands at 154 k-points, spin-polarised): 2.1 min on 16 vCPUs (AMD EPYC).", "Together these used 2.4 vCPU-hours."]}}